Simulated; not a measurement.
{"formula": "La5Ru2", "space_group": "C2/c", "property": "Bader charges", "method": {"name": "r²SCAN, with Bader's analysis of the density", "program": "our DFT code", "known_error": "In our tests on over 100 crystals, our DFT code's and VASP's mean charges of an element differed by 0.01 e in the median, and by about 0.3 e at most, in perchlorates, where our DFT code's match a calculation with all the electrons."}, "notes": ["Sites are numbered by element in the order of the structure's list, and are given only where an element's atoms differ by 0.05 e or more.", "A Bader charge is not an oxidation state: in a salt it's usually smaller, and in an alloy it also counts how the atoms share the space.", "Our own script averages the atoms' charges, and gives any maximum of the density on a bond between two like atoms of a non-metal or metalloid to those atoms.", "Electrons between the atoms, as in an electride, count as an atom's unless the density has a maximum there."], "values": {"mean_charges_e": {"La": 0.81, "Ru": -2.01}, "charges_of_unlike_sites_e": {"La1": 0.99, "La2": 0.79, "La3": 0.73}, "mean_basin_volumes_Å3": {"La": 29.3, "Ru": 32.2}}, "structure": {"cell": {"a": 16.896, "b": 6.849, "c": 7.305, "beta": 93.37}, "sites": [["La", "4e", 0, 0.073, 0.25], ["La", "8f", 0.0929, 0.3856, 0.8955], ["La", "8f", 0.2145, 0.0709, 0.3309], ["Ru", "8f", 0.1103, 0.2241, 0.5855]], "relaxed_in": "r²SCAN", "starting_structure": "a calculated one from the Materials Project"}, "ground_state": {"method": "r²SCAN", "program": "our DFT code", "energy_above_hull_meV_per_atom": 6, "magnetic_order": "none"}, "run_times": {"this_property": ["Our DFT code, r²SCAN single point with Bader charges (14 atoms, 200 k-points): 25 s on 16 vCPUs (AMD EPYC)."]}}